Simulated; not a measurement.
{"material": "amorphous Hf₆₁Al₂₂Si₁₇ oxynitride with 38% N", "family": "amorphous high-κ oxides", "design": {"base": "Hf", "second": "Al", "second_percent": 22, "third": "Si", "third_percent": 17, "fourth": null, "fourth_percent": 0, "nitrogen": 38}, "nominal_atomic_percent": {"Al": 8.5, "Hf": 23.57, "N": 23.32, "O": 38.05, "Si": 6.57}, "method": "One cell of this glass, which learned potentials quenched from the melt and DFT then relaxed. One cell's values scatter about the glass's. Springs kept the hot anions from pairing. So fast a quench leaves more disorder than a real glass has, and the composition may really crystallise or unmix. VASP then calculated the cells in r²SCAN+rVV10 at one k-point, without spin. A cell counts as relaxed if no force is over 0.15 eV/Å. A learned potential proposes how the ions follow a strain or a field, and directions in which it slides are pinned. That can leave one cell's modulus a fifth too high. The moduli are Voigt's averages, an upper bound. Neighbours are counted within 1.32 times the cation's usual distance to its three nearest anions, and their means are over the cations. The mean bond length averages each kind of bond's median. The formation energy is from the elements' crystals and molecules, whose runs had their own cutoff and k-meshes, with no correction. The electrons' responses are plain r²SCAN's. The spectrum is of independent electrons on a finer mesh, with the empty bands raised by HSE06's shift. Tauc's line is fitted where α is 30,000 to 200,000 per cm, and no gap is given where it ends well below the cells' lowest transitions. The index is at 633 nm, from ε∞ in a finite field, with that spectrum's dispersion.", "check_against_measurements": {"summary": "Against measurements on dense films and bulk glasses of oxides and oxynitrides, this method's mean error, and its root-mean-square error in a change, were: density 1% low and 5% (45 cases); Young's modulus 18% low and 21% (29 cases); index 1% high and 3% (34 cases); dielectric constant κ 3% low and 37% (76 cases); Tauc gap 13% low and 23% (31 cases, and 1 with no value). Over amorphous materials of all sorts, they were 1% high and 2% for 50 bond lengths, and 1% high and 13% for 53 coordination numbers. No formation energy or thermal conductivity was compared.", "properties": {"density": {"bar": "met", "least_change_taken_as_resolved": "12%"}, "Young's modulus": {"bar": "missed, with an error in a change of 21% (23% among films), against a bar of 11% and 64% for predicting no change", "least_change_taken_as_resolved": "26%"}, "refractive index": {"bar": "missed, with an error in a change of 4.1% among films, against a bar of 3.5% and 19% for predicting no change", "least_change_taken_as_resolved": "7%"}, "dielectric constant κ": {"bar": "missed, with an error in a change of 37% (45% among films), against a bar of 15% and 90% for predicting no change", "least_change_taken_as_resolved": "57%"}, "Tauc gap": {"bar": "missed, with an error in a change of 23%, against a bar of 9% and 39% for predicting no change", "least_change_taken_as_resolved": "26%"}, "mean bond length": {"bar": "missed, with an error in a change of 2.7% among films, against a bar of 2% and 22% for predicting no change", "least_change_taken_as_resolved": "4%"}, "mean coordination number": {"bar": "missed, with an error in a change of 13% (15% among films), against a bar of 10% and 69% for predicting no change", "least_change_taken_as_resolved": "17%"}}}, "atoms_in_the_cell": {"Al": 9, "Hf": 23, "N": 23, "O": 39, "Si": 7}, "density_g_per_cm3": 7.613, "youngs_modulus_gpa": 185.281, "mean_coordination": 5.333, "mean_bond_length_angstrom": 2.019, "formation_energy_ev_per_atom": -2.733, "static_dielectric_constant": 15.993, "refractive_index": 2.165, "tauc_gap_ev": 4.199, "bulk_modulus_gpa": 156.708, "shear_modulus_gpa": 71.101, "electronic_dielectric_constant": 4.506, "hse06_gap_between_levels_at_gamma_ev": 4.11, "failures": [], "structure_from_the_learned_potential": {"cubic_cell_side_angstrom": 10.635, "positions_angstrom": {"Al": [[4.487, 5.163, 2.086], [1.879, 6.585, 2.082], [2.001, 10.06, 8.664], [6.495, 4.737, 4.013], [4.995, 4.844, 9.626], [6.746, 0.372, 9.1], [8.216, 5.658, 8.763], [9.449, 0.208, 7.411], [8.815, 0.655, 1.933]], "Hf": [[3.973, 3.742, 6.086], [2.211, 6.006, 8.273], [10.184, 8.042, 7.902], [8.976, 6.455, 5.33], [1.78, 3.845, 0.267], [3.553, 1.777, 3.117], [5.652, 10.256, 1.121], [1.446, 1.76, 6.18], [3.487, 9.202, 3.599], [9.11, 2.563, 9.794], [4.259, 9.949, 6.582], [1.775, 7.118, 5.363], [1.048, 4.053, 3.578], [6.394, 2.756, 1.536], [9.486, 6.016, 1.994], [4.096, 1.945, 8.962], [5.066, 7.916, 9.155], [6.553, 1.189, 4.416], [6.901, 7.646, 3.142], [1.244, 0.722, 0.913], [10.23, 9.521, 3.946], [7.001, 3.358, 6.887], [5.039, 6.649, 5.581]], "N": [[5.251, 6.153, 3.49], [10.38, 0.374, 5.677], [2.583, 2.874, 4.74], [3.688, 8.259, 5.375], [10.526, 10.599, 2.137], [6.641, 9.331, 9.89], [3.087, 10.586, 1.85], [1.521, 9.334, 10.538], [0.325, 7.277, 1.477], [8.487, 0.606, 3.746], [8.364, 1.095, 8.642], [8.229, 2.121, 0.929], [5.973, 4.764, 5.793], [9.405, 8.549, 10.021], [6.527, 6.207, 9.317], [5.871, 4.779, 0.818], [7.111, 7.551, 5.264], [7.494, 7.307, 1.134], [3.31, 5.69, 6.381], [5.597, 1.124, 2.571], [3.842, 6.273, 9.369], [8.938, 6.574, 7.447], [10.41, 2.863, 4.708]], "O": [[7.004, 3.144, 3.469], [3.521, 9.059, 8.298], [5.326, 0.553, 7.995], [8.671, 4.401, 5.986], [0.243, 10.083, 8.177], [10.361, 7.93, 5.589], [2.084, 5.881, 3.7], [1.915, 2.461, 2.042], [0.58, 5.166, 6.068], [5.714, 1.313, 10.429], [5.362, 3.601, 8.264], [4.48, 3.506, 2.696], [2.582, 0.855, 9.651], [3.727, 3.443, 10.272], [8.952, 8.053, 3.393], [5.752, 8.319, 7.236], [4.316, 9.025, 0.121], [1.512, 7.648, 7.265], [8.147, 3.904, 8.541], [8.405, 9.369, 7.076], [1.263, 4.54, 9.205], [0.337, 4.519, 1.667], [7.757, 9.899, 1.412], [2.473, 0.209, 6.982], [2.876, 5.327, 1.328], [0.38, 2.256, 10.478], [1.502, 8.767, 3.978], [8.074, 1.873, 5.889], [2.928, 2.722, 7.453], [0.031, 2.804, 7.28], [8.603, 5.259, 0.061], [5.422, 9.005, 2.781], [3.81, 0.285, 4.606], [7.828, 5.738, 3.414], [6.273, 10.12, 5.61], [2.998, 7.934, 1.933], [10.209, 5.555, 3.815], [5.478, 2.243, 5.794], [0.7, 7.087, 9.403]], "Si": [[7.044, 5.903, 0.274], [10.216, 3.891, 6.137], [7.954, 8.734, 0.165], [0.278, 8.092, 0.011], [7.058, 8.847, 6.324], [9.365, 1.503, 4.887], [2.893, 9.168, 0.864]]}}, "structure_relaxed_by_dft": {"cubic_cell_side_angstrom": 10.62, "positions_angstrom": {"Al": [[4.476, 5.156, 2.095], [1.879, 6.564, 2.077], [1.999, 10.035, 8.647], [6.477, 4.726, 3.995], [4.98, 4.835, 9.604], [6.739, 0.383, 9.096], [8.2, 5.659, 8.749], [9.441, 0.231, 7.4], [8.815, 0.648, 1.918]], "Hf": [[3.982, 3.733, 6.09], [2.186, 6.002, 8.258], [10.162, 8.049, 7.87], [8.944, 6.432, 5.313], [1.782, 3.842, 0.271], [3.554, 1.764, 3.12], [5.628, 10.237, 1.128], [1.455, 1.762, 6.179], [3.477, 9.167, 3.597], [9.111, 2.59, 9.78], [4.253, 9.94, 6.559], [1.743, 7.104, 5.351], [1.059, 4.04, 3.567], [6.375, 2.749, 1.517], [9.467, 6.022, 2.012], [4.086, 1.936, 8.951], [5.052, 7.916, 9.135], [6.559, 1.198, 4.397], [6.869, 7.628, 3.134], [1.253, 0.731, 0.909], [10.206, 9.478, 3.934], [7.003, 3.348, 6.871], [5.03, 6.645, 5.605]], "N": [[5.25, 6.153, 3.486], [10.375, 0.361, 5.667], [2.584, 2.862, 4.741], [3.68, 8.242, 5.372], [10.521, 10.564, 2.115], [6.627, 9.318, 9.867], [3.112, 10.569, 1.836], [1.526, 9.312, 10.509], [0.332, 7.264, 1.469], [8.492, 0.605, 3.73], [8.362, 1.111, 8.644], [8.229, 2.123, 0.928], [5.979, 4.759, 5.782], [9.389, 8.545, 10.006], [6.507, 6.193, 9.302], [5.857, 4.775, 0.826], [7.115, 7.561, 5.245], [7.469, 7.297, 1.126], [3.303, 5.682, 6.363], [5.581, 1.126, 2.568], [3.827, 6.26, 9.341], [8.919, 6.571, 7.423], [10.412, 2.864, 4.725]], "O": [[6.997, 3.134, 3.456], [3.519, 9.042, 8.283], [5.323, 0.558, 7.99], [8.661, 4.394, 5.984], [0.243, 10.08, 8.168], [10.323, 7.919, 5.578], [2.093, 5.863, 3.697], [1.918, 2.457, 2.044], [0.597, 5.16, 6.081], [5.71, 1.326, 10.424], [5.335, 3.596, 8.23], [4.473, 3.501, 2.7], [2.578, 0.852, 9.641], [3.731, 3.438, 10.26], [8.952, 8.0, 3.354], [5.742, 8.305, 7.215], [4.316, 8.979, 0.128], [1.507, 7.652, 7.244], [8.121, 3.907, 8.528], [8.391, 9.375, 7.073], [1.231, 4.543, 9.205], [0.341, 4.523, 1.675], [7.737, 9.885, 1.415], [2.478, 0.212, 6.984], [2.874, 5.312, 1.323], [0.384, 2.252, 10.465], [1.487, 8.738, 3.968], [8.077, 1.863, 5.882], [2.907, 2.721, 7.446], [0.016, 2.789, 7.293], [8.59, 5.237, 0.076], [5.416, 9.0, 2.788], [3.779, 0.274, 4.606], [7.818, 5.716, 3.41], [6.262, 10.116, 5.599], [2.987, 7.92, 1.935], [10.211, 5.552, 3.826], [5.468, 2.232, 5.773], [0.694, 7.088, 9.375]], "Si": [[7.025, 5.893, 0.274], [10.208, 3.888, 6.147], [7.935, 8.723, 0.164], [0.274, 8.08, 0.011], [7.053, 8.847, 6.31], [9.369, 1.496, 4.879], [2.888, 9.149, 0.858]]}}, "run_times": ["melt and quench on the learned potential PET-MAD-S 1.6 (with VASP's single points, to correct its pressure), 6 runs (96 to 101 atoms): 3,044 to 4,038 s each on 4 vCPUs (Intel Xeon).", "r²SCAN+rVV10 relaxation in VASP, 6 runs (96 to 101 atoms): 240 to 3,306 s each on 16 vCPUs (AMD EPYC, Intel Xeon).", "r²SCAN response to a field in VASP, 4 runs (96 to 101 atoms): 897 to 4,258 s each on 16 vCPUs (AMD EPYC, Intel Xeon).", "r²SCAN+rVV10 force constants in VASP, 4 runs (96 to 101 atoms): 452 to 1,312 s each on 16 vCPUs (AMD EPYC, Intel Xeon).", "r²SCAN+rVV10 elastic constants in VASP, 6 runs (96 to 101 atoms): 728 to 1,534 s each on 16 vCPUs (AMD EPYC, Intel Xeon).", "HSE06 levels in VASP, 4 runs (96 to 101 atoms): 210 to 350 s each on 16 vCPUs (AMD EPYC).", "r²SCAN optical spectrum in VASP, 4 runs (96 to 101 atoms): 488 to 1,264 s each on 16 vCPUs (AMD EPYC, Intel Xeon)."]}